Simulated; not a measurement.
{"step": "the O vacancy + H₂ → 2 H on its cations", "site": "a vacancy of O", "place": "2.0 Å into the amorphous HfO₂ from interface 1, monolayer WSe₂ under amorphous HfO₂", "stack": "amorphous HfO₂ on monolayer WSe₂", "series": ["the reactions of one O vacancy (at O132, a vacancy of O) in a stack of amorphous HfO₂ on monolayer WSe₂, by the reagent", "the step the O vacancy + H₂ → 2 H on its cations, at the O vacancy of amorphous HfO₂ in a stack of amorphous HfO₂ on monolayer WSe₂, by its depth at interface 1, monolayer WSe₂ under amorphous HfO₂"], "model": "The clean cell has 210 atoms and is 13.2 × 11.4 Å in the plane. It repeats 6 Å of monolayer WSe₂ and 14 Å of amorphous HfO₂, with no vacuum. The periodic stack alternates unstrained monolayer WSe₂ with amorphous HfO₂, whose outermost O atoms are 12 Å apart, across van der Waals gaps. Two Se atoms have weak bonds, of 3.2 and 3.3 Å, to exposed Hf. The oxide's faces have 2.7 hydroxyl groups per nm². The oxide was melted and quenched alone, between flat walls, on the learned potential NEP89, and then annealed on the learned potential PET-MAD, while a restraint kept the film from polarising along the normal. This one was chosen from 8 that r²SCAN+rVV10 relaxed, by their energies, gaps, built-in fields and odd coordinations. r²SCAN+rVV10 aged it by keeping whichever of 126 local disturbances lowered it, and relaxed its atoms and its period. It is one model of many possible local structures.", "method": "Plane-wave PAW DFT in our DFT code, with waves that fade out about a cutoff of 510 eV and end at 561, the one k-point (¼, ¼, ¼) and 0.01 eV of Gaussian smearing. A model of springs sketched routes for this step, with its possible partners and the sides from which they meet. A learned potential followed those, and proposed 4 routes. The meta-GGA r²SCAN took a single point at each one's top, and relaxed the ends of the lowest 3, with all atoms free in a fixed lattice. It ran a climbing-image nudged elastic band of five inner images on 1 of them. The screened hybrid HSE06 then relaxed that route's ends and band again. The values in the double range-separated hybrid HISS are single points on HSE06's structures. The values in the GGA RPBE are single points on r²SCAN's structures. In this stack r²SCAN has rVV10 and HSE06 has D3(BJ), and the others have no dispersion. The periodic images of each stage's fitted dipole are removed by this study's own model of layered dielectrics. In the model that corrects for periodic images, the sheet has its bulk crystal's permittivities over one layer's spacing, and a further 0.6 Å of vacuum, with smoothed edges, parts it from the insulator on each side. That width was fitted to the far atoms' potentials in 58 charged states of such stacks with glasses, and in five with h-BN. Every functional's start, top and end were solved with a search for lower electronic states. This is one step at one site of one model, and another mechanism can be lower. The energies have no vibrations, tunnelling or temperature.", "known_errors": "Against 10 measured activation energies of H₂'s reaction with dangling bonds and of the H's loss, with zero-point terms, HSE06 was 0.35 eV off on average (16% of their size). That missed our marks, but beat predicting no change between like cases. The others' mean misses were: HISS 0.36 eV (17%), r²SCAN 0.39 eV (18%). At the Si and Ge of a channel, its barriers counted from H₂ in the gas were on average 0.33 eV too low (21%), and its energies to free an H atom 0.48 eV too high (18%). Some of the measured barriers count from H₂ dissolved in the oxide, which could move that first error by 0.1 eV (6%) either way. Those are all in Si, SiGe, SiC or SiO₂, and no other material's, passivant's or step's energy was checked. In 162 cases drawn at random, a wider search from another seed found a top over 0.1 eV lower in r²SCAN for 11, by up to 1.05 eV (65% of its barrier). In 124 cases, VASP's r²SCAN barrier on the same structures differed by 0.01 eV on average (0.9%). A site alone was relaxed once from the clean stack's structure, with no search for lower forms. ", "notes": ["In HSE06 and r²SCAN the start reacted as it relaxed, so it was relaxed again with Hf94–H211, Hf73–H212 and Hf87–H211 held apart, at about a learned potential's distance. It is no minimum, and energies that count from it depend on that distance.", "In HSE06 and r²SCAN the start's H₂ is stretched, so it is bound to the site and not free.", "In HSE06 and r²SCAN the program warned that the band's barrier is doubtful.", "In HSE06 and r²SCAN no point of the path is higher than its start, which stands for the top.", "The two paths differ in whether Hf65–O178 changes, so some of the functionals' spread may come from that."], "conventions": "The reaction energy is the end's less the start's. Each is this route's own local minimum, with the reactants or the products side by side, and their lowest form can lie well under it. Atoms keep their numbers in the clean stack, but for added ones and the site's own H, which follow those, and z runs across the layers. Each near atom is given in one periodic image, so a bond may cross the cell's edge. An IAO charge is an atom's charge in our DFT code's intrinsic atomic orbitals.", "bonds_in_HSE06": {"broken": ["Hf65–O178", "H211–H212"], "formed": ["Hf73–H212", "Hf87–H212", "Hf94–H211"]}, "barrier_eV": {"HSE06": 0.0, "HISS": 0.0, "r²SCAN": 0.0, "RPBE": 0.0}, "reverse_barrier_eV": {"HSE06": 1.81, "HISS": 2.0, "r²SCAN": 1.71, "RPBE": 1.49}, "reaction_energy_eV": {"HSE06": -1.81, "HISS": -2.0, "r²SCAN": -1.71, "RPBE": -1.49}, "eV over the neutral site alone and H₂ in the gas": {"start": {"HSE06": -0.19, "HISS": 0.07, "r²SCAN": -0.16, "RPBE": 0.29}, "top": {"HSE06": -0.19, "HISS": 0.07, "r²SCAN": -0.16, "RPBE": 0.29}, "end": {"HSE06": -2.0, "HISS": -1.94, "r²SCAN": -1.88, "RPBE": -1.2}}, "agreement_of_the_functionals": {"spread_of_the_barrier": "0.00 eV, where HSE06's barrier is 0.00 eV", "all_give_the_reaction_energy_one_sign": true}, "paths": {"HSE06": {"distance_along_it_angstrom": [0.0, 0.41, 0.83, 1.2, 1.57, 1.97, 2.36], "uncorrected_energy_eV": [0.0, -0.34, -1.03, -1.56, -1.76, -1.79, -1.8], "lengths_angstrom": {"Hf65–O178": [2.52, 2.53, 2.53, 2.53, 2.53, 2.66, 2.87], "Hf73–H212": [3.3, 2.94, 2.59, 2.26, 2.07, 2.06, 2.06], "Hf87–H211": [3.7, 3.76, 3.91, 4.02, 4.14, 4.2, 4.21], "Hf87–H212": [2.9, 2.75, 2.53, 2.37, 2.27, 2.23, 2.2], "Hf94–H211": [2.16, 1.95, 1.88, 1.87, 1.86, 1.86, 1.85], "H211–H212": [0.86, 1.11, 1.58, 1.97, 2.24, 2.27, 2.29]}}, "r²SCAN": {"distance_along_it_angstrom": [0.0, 0.33, 0.74, 1.09, 1.45, 1.82, 2.15], "uncorrected_energy_eV": [0.0, -0.27, -0.84, -1.38, -1.64, -1.7, -1.7], "lengths_angstrom": {"Hf73–H212": [3.3, 3.0, 2.64, 2.34, 2.09, 2.06, 2.06], "Hf87–H211": [3.7, 3.73, 3.85, 3.97, 4.08, 4.17, 4.22], "Hf87–H212": [2.89, 2.77, 2.55, 2.4, 2.28, 2.25, 2.26], "Hf94–H211": [2.16, 1.96, 1.88, 1.86, 1.86, 1.84, 1.85], "H211–H212": [0.87, 1.06, 1.48, 1.87, 2.18, 2.24, 2.26]}}}, "hydrogen's_vibrations_in_r²SCAN": {"moving_atoms_with_all_others_held": ["H211", "H212"], "harmonic_modes_per_cm": {"start": [173, 470, 747, 858, 1310, 2463], "top": [173, 470, 747, 858, 1310, 2463], "end": [493, 666, 741, 1005, 1242, 1665], "H₂ in the gas": [4437]}, "zero_point_energy_to_add_eV": {"barrier": {"H": 0.0, "D": 0.0}, "top_over_H₂_in_the_gas": {"H": 0.1, "D": 0.07}, "reverse_barrier": {"H": 0.013, "D": 0.009}, "reaction_energy": {"H": -0.013, "D": -0.009}}}, "electrons_in_HSE06": {"gap of monolayer WSe₂, eV": 1.75, "start": {"iao_charges": {"H211": -0.08, "H212": -0.04, "Hf94": 1.24, "Hf73": 1.3, "Hf87": 1.37}, "localised orbitals over the valence edge of monolayer WSe₂": [{"eV": 0.9, "spin": "both", "filling": 1.0, "largest_shares": {"H212": 0.2, "Hf94": 0.14, "Hf73": 0.13, "H211": 0.09}}]}, "top": {"iao_charges": {"H211": -0.08, "H212": -0.04, "Hf94": 1.24, "Hf73": 1.3, "Hf87": 1.37}, "localised orbitals over the valence edge of monolayer WSe₂": [{"eV": 0.9, "spin": "both", "filling": 1.0, "largest_shares": {"H212": 0.2, "Hf94": 0.14, "Hf73": 0.13, "H211": 0.09}}]}, "end": {"iao_charges": {"H211": -0.34, "H212": -0.32, "Hf94": 1.38, "Hf73": 1.43, "Hf87": 1.47}}}, "ends_in_HSE06": {"start": [{"atom": "H211", "bonds_angstrom": {"H212": 0.857}}, {"atom": "H212", "bonds_angstrom": {"H211": 0.857, "Hf94": 2.109}, "bond_angles_degrees": [82.2]}, {"atom": "Hf94", "bonds_angstrom": {"O150": 1.978, "O136": 2.01, "O128": 2.072, "H212": 2.109, "O185": 2.182}}, {"atom": "Hf73", "bonds_angstrom": {"O185": 2.011, "O173": 2.044, "O193": 2.045, "O197": 2.061, "O157": 2.109}}, {"atom": "Hf87", "bonds_angstrom": {"O107": 1.916, "O176": 2.093, "O110": 2.097, "O197": 2.233, "O161": 2.268, "O157": 2.379}}], "end": [{"atom": "H211", "bonds_angstrom": {"Hf94": 1.854}}, {"atom": "H212", "bonds_angstrom": {"Hf73": 2.058, "Hf87": 2.204, "Hf94": 2.462}, "bond_angles_degrees": [95.6, 99.1, 149.9]}, {"atom": "Hf94", "bonds_angstrom": {"H211": 1.854, "O150": 1.961, "O136": 2.04, "O128": 2.051, "O185": 2.165, "H212": 2.462}}, {"atom": "Hf73", "bonds_angstrom": {"O185": 1.995, "O193": 2.042, "O173": 2.052, "H212": 2.058, "O197": 2.071, "O157": 2.093}}, {"atom": "Hf87", "bonds_angstrom": {"O107": 1.918, "O176": 2.095, "O110": 2.097, "H212": 2.204, "O161": 2.23, "O197": 2.231, "O157": 2.346}}]}, "near_atoms_in_HSE06_angstrom": {"start": {"H212": [0.0, 0.0, 0.0], "H211": [-0.37, 0.17, -0.75], "Hf94": [-2.01, -0.12, 0.63], "Hf87": [2.09, 0.11, 2.01], "O176": [0.88, 1.82, 2.16], "Se18": [0.71, -1.22, -2.61], "O150": [-2.58, 1.59, -0.19], "O185": [-1.82, -2.13, 1.46], "O107": [3.09, 0.57, 0.44], "Se21": [-0.94, 1.67, -2.64], "O136": [-2.13, 1.08, 2.24], "Hf73": [-0.12, -2.12, 2.53], "O197": [1.93, -2.09, 2.3], "O157": [0.51, -0.47, 3.69], "Se7": [-2.57, -1.2, -2.57], "Hf58": [-0.6, 1.35, 3.54], "O128": [-3.9, -0.93, 0.85], "Hf63": [-2.96, 2.86, 1.27], "O161": [3.4, 1.73, 2.91], "O193": [0.2, -4.14, 2.44], "O110": [3.85, -0.59, 2.91], "Hf96": [2.0, 3.28, 3.16], "Hf55": [4.8, 1.3, 1.18], "O173": [-0.86, -2.85, 4.28], "Hf72": [3.24, -2.25, 3.96], "Hf84": [-0.29, -1.4, 5.72], "Hf71": [0.52, -4.62, 4.65], "Hf65": [2.85, -4.43, -9.75], "O178": [4.99, -5.33, 9.39]}, "top, those over 0.1 Å from the start": {}, "end, those over 0.1 Å from the start": {"H212": [0.23, -0.57, 1.16], "H211": [-0.87, -0.45, -0.84], "Hf94": [-2.1, -0.13, 0.51], "O150": [-2.71, 1.59, -0.21], "O185": [-1.83, -2.02, 1.53], "O136": [-1.98, 1.07, 2.15], "Se7": [-2.68, -1.25, -2.6], "Hf58": [-0.62, 1.45, 3.57], "O128": [-3.96, -0.96, 0.75], "Hf65": [2.71, -4.4, -9.67], "O178": [5.13, -5.38, 9.27]}}, "run_times": ["r²SCAN relaxation in our DFT code (210 atoms): 117 s on 16 vCPUs (AMD EPYC).", "r²SCAN single point with a search for lower states in our DFT code, 3 runs (210 to 211 atoms): 329 to 3,113 s each on 32 vCPUs (AMD EPYC, Intel Xeon).", "sketches of the reaction's routes from a model of springs: 5 s on 2 vCPUs (AMD EPYC).", "searches for saddles and their ends with a learned potential, and not DFT (211 atoms): 94 s on one shared H100.", "r²SCAN single point in our DFT code, 4 runs (211 atoms): 88 to 199 s each on 16 vCPUs (AMD EPYC, Intel Xeon).", "r²SCAN relaxation of a reaction's end in our DFT code, 9 runs (209 to 211 atoms): 225 to 454 s each on 16 vCPUs (AMD EPYC, Intel Xeon).", "r²SCAN elastic band in our DFT code (211 atoms): 822 s on 32 vCPUs (AMD EPYC 9755).", "r²SCAN single point with a search for lower states in our DFT code (209 atoms): 29 s on one H100.", "HSE06 relaxation in our DFT code (210 atoms): 37 s on one H200.", "HSE06 single point with a search for lower states in our DFT code (210 atoms): 66 s on one H200.", "HSE06 relaxation of a reaction's end in our DFT code, 4 runs (209 to 211 atoms): 25 to 37 s each on one H100.", "HSE06 elastic band in our DFT code (211 atoms): 79 s on one H100.", "HSE06 single point with a search for lower states in our DFT code, 3 runs (209 to 211 atoms): 67 to 82 s each on one H100.", "HISS single point with a search for lower states in our DFT code, 3 runs (209 to 211 atoms): 91 to 117 s each on one H100.", "HISS single point with a search for lower states in our DFT code (210 atoms): 122 s on one H200.", "RPBE single point with a search for lower states in our DFT code, 2 runs (211 atoms): 125 to 167 s each on 32 vCPUs (Intel Xeon).", "RPBE single point with a search for lower states in our DFT code, 2 runs (209 to 210 atoms): 14 to 21 s each on one H100.", "r²SCAN displacements of hydrogen in our DFT code, 2 runs (211 atoms): 916 to 1,471 s each on 16 vCPUs (AMD EPYC 9755, Intel Xeon)."]}